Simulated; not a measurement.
{"formula": "Pd2MnAl", "space_group": "P4/mmm", "property": "magnetic ground state among collinear orders", "method": {"name": "r²SCAN", "program": "dft", "known_error": "On metals of V to Ni other than oxides and halides in our tests, it told rightly whether a magnet has a net moment or is an antiferromagnet in 82 of 96, made strong magnets' net moments 14% too large on average, and gave moments to 13 of 22 that have no magnetic order. Its competing phases and elements may have used any of our builds. Put on one zero, their energies agreed within 0.13 meV per atom in nine of ten, but about one magnetic run in fifty ended in another state."}, "notes": ["The moments are spins alone, and a site's is that within a sphere whose radius is about 0.4 of its atom's shortest bond.", "Plain r²SCAN's moments in the antiferromagnetic metals that we tested were about right where the measured ones are large, but 1 to 2 μB too high where those are about 2 μB or less. Plain r²SCAN also gives moments, small or large, to many metals that have no magnetic order."], "caution": "Some of these results are doubtful; see the notes after them.", "values": {"magnetic_order": "antiferromagnetic", "kind_of_order_is_decided_in_this_method": true, "net_moment_μB_per_formula_unit": 0.0, "site_moments_μB": {"Mn": [4.18, -4.18]}, "list_of_orders": [{"order": "the ground state's order (spins opposed in all of the Mn–Mn pairs at 2.89 Å and all at 6.94 Å)", "energy_meV_per_magnetic_atom": -137}, {"order": "spins opposed in all of the Mn–Mn pairs at 2.89 Å and none at 6.94 Å", "energy_meV_per_magnetic_atom": -49}, {"order": "spins opposed in half of the Mn–Mn pairs at 2.89 Å and all at 6.94 Å", "energy_meV_per_magnetic_atom": -6.1}, {"order": "spins opposed in none of the Mn–Mn pairs at 2.89 Å and all at 6.94 Å", "energy_meV_per_magnetic_atom": -1.9}, {"order": "parallel spins", "energy_meV_per_magnetic_atom": 0}]}, "structure": {"cell": {"a": 2.89, "c": 6.944}, "sites": [["Pd", "2g", 0, 0, 0.2679], ["Mn", "1c", 0.5, 0.5, 0], ["Al", "1d", 0.5, 0.5, 0.5]], "relaxed_in": "r²SCAN", "starting_structure": "a calculated one from the Alexandria database"}, "ground_state": {"method": "r²SCAN", "program": "dft", "energy_above_hull_meV_per_atom": 5}, "notes_on_the_results": {"notes": ["By their coarse meshes of k-points, the list's energies can be several meV off.", "Spins are opposed in all of the Mn–Mn pairs at 2.89 Å and in none at 4.09 Å. The spins form alternating (111) layers, 2.0 Å apart.", "This is the lowest state found from 13 collinear starts. The list's distances and energies, per Mn, are from rougher runs with fewer k-points, on one structure close to the final one. With the two compared states relaxed and with the full k-points, this state lies 120 meV per Mn below parallel spins."]}}